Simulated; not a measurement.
{"formula": "AgHgTeI", "space_group": "R3m", "property": "relaxed structure and formation energy", "method": {"name": "r²SCAN+rVV10", "program": "dft"}, "notes": ["A learned potential took the relaxation's first steps, and DFT finished it. No distortion of lower symmetry was looked for, except any that an order of spins or orbitals brings, so the crystal may be unstable against one.", "The hull is built from a list of measured and predicted phases of these elements, in the same method. Most of those were relaxed by a learned potential and then loosely by DFT, which in a few left the potential's cell as it was.", "In our tests the cohesive energies of 22 transition metals missed by 0.4 eV per atom on average, and a compound carries its elements' errors in proportion.", "Our list of phases has no other structure of this formula, so none was compared.", "r²SCAN+rVV10 puts Cu's and Ag's filled d levels too high, so such a compound's gap is typically 0.6 to 1.1 eV too narrow, and can close.", "With spin–orbit coupling a gap in r²SCAN+rVV10 is usually too narrow, so it needn't be nearer the real one than the gap without."], "caution": "Some of these results are doubtful; see the notes after them.", "values": {"formation_energy_eV_per_atom": -0.194, "energy_above_hull_meV_per_atom": 40, "cohesive_energy_eV_per_atom": 2.16, "band_gap_eV": 0.22, "gap_is_direct": true, "least_direct_gap_eV": 0.22, "density_g_per_cm3": 6.69, "volume_Å3_per_atom": 34.95, "magnetic_order": "none", "formation_energy_with_spin_orbit_eV_per_atom": -0.194, "band_gap_with_spin_orbit_eV": 0.0, "states_at_fermi_level_with_spin_orbit_per_eV_per_atom": 0.002, "dimensions_of_bonding": 3, "is_polar": true, "nearest_neighbours_Å": {"Ag–Te": 2.73, "Hg–Te": 2.77, "Ag–I": 2.86}, "neighbours": {"Ag": "1 Te at 2.73 Å and 3 I at 2.86 Å [AgTeI₃ tetrahedron]", "Hg": "3 Te at 2.77 Å and 1 I at 3.04 Å [HgTe₃I tetrahedron, angles 106 to 113°]", "Te": "1 Ag at 2.73 Å and 3 Hg at 2.77 Å", "I": "3 Ag at 2.86 Å and 1 Hg at 3.04 Å"}, "lowest_mixture_of_other_formulas": [{"formula": "Hg3Te2I2", "space_group": "C2/c", "share_of_atoms": 0.583, "formation_energy_eV_per_atom": -0.29, "structure_is_from": "the Materials Project"}, {"formula": "Ag2Te", "space_group": "P2_1/c", "share_of_atoms": 0.25, "formation_energy_eV_per_atom": -0.081, "structure_is_from": "the Materials Project"}, {"formula": "AgI", "space_group": "P6_3mc", "share_of_atoms": 0.167, "formation_energy_eV_per_atom": -0.269, "structure_is_from": "the Materials Project"}], "energy_above_that_mixture_meV_per_atom": 40}, "structure": {"cell": {"a": 4.625, "c": 22.645}, "sites": [["Ag", "3a", 0, 0, 0], ["Hg", "3a", 0, 0, 0.487], ["Te", "3a", 0, 0, 0.1207], ["I", "3a", 0, 0, 0.621]], "relaxed_in": "r²SCAN+rVV10", "before_relaxation": {"source": "a calculated one from the Alexandria database", "space_group": "R3m", "cell": {"a": 4.701, "c": 23.09}, "sites": [["Ag", "3a", 0, 0, 0], ["Hg", "3a", 0, 0, 0.4872], ["Te", "3a", 0, 0, 0.12], ["I", "3a", 0, 0, 0.6214]]}}, "notes_on_the_results": {"notes": ["The values with spin–orbit coupling rest on a further run, with no atom moved. All the others leave it out. The states at the Fermi level that it has with the coupling are averaged over about 0.1 eV, and the mesh of k-points doesn't resolve so few.", "With a gap as narrow as this crystal's, r²SCAN+rVV10 can put the wrong valley lowest, as it does in Ge.", "Through its 1 Te and 3 I, Ag shares corners with 6 Ag (Ag–I–Ag 108°) and 6 Hg. Through its 3 Te and 1 I, Hg shares corners with 6 Ag and 6 Hg (Hg–Te–Hg 113°).", "The formation energy is relative to fcc Ag, solid Hg, trigonal Te and solid I₂.", "No moments survive from a start with parallel spins.", "The band gap is direct, at Γ.", "With spin–orbit coupling any gap is at most 0.04 eV."], "on_the_method": {"known_error": "On compounds with a large volume per atom in our tests, it missed measured formation enthalpies by 0.06 eV per atom and volumes by 1.7% on average. Its competing phases and elements may have used any of our builds. Put on one zero, their energies agreed within 0.13 meV per atom in nine of ten, but about one magnetic run in fifty ended in another state."}}, "run_times": {"relaxation_and_ground_state": ["The learned potential PET-MAD, first guess at the structure, which DFT may not use (4 atoms): 12 s on 4 vCPUs (AMD EPYC).", "r²SCAN+rVV10 single point, 5 runs (4 atoms): from 8 s (108 k-points, light settings) to 12 s (256 k-points) on 4 vCPUs (Intel Xeon), summing to 49 s.", "r²SCAN+rVV10 relaxation (4 atoms, 196 k-points, 5 steps): 13 s on 4 vCPUs (Intel Xeon).", "r²SCAN+rVV10 single point with band energies, 3 runs (4 atoms, 196 k-points): from 8 s (bands at 3 k-points) to 22 s (bands at 98 k-points) on 4 vCPUs (Intel Xeon), summing to 38 s.", "r²SCAN+rVV10+SOC single point with band energies (4 atoms, 108 k-points, bands at 7 k-points): 23 s on 4 vCPUs (Intel Xeon).", "r²SCAN+rVV10+SOC single point with density of states (4 atoms, 1,323 k-points): 1.8 min on 16 vCPUs (Intel Xeon).", "Together these used 38 vCPU-minutes."]}}